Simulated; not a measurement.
{"formula": "Ba2CdP2", "space_group": "Cmc2_1", "property": "spin–orbit splittings at the band edges", "method": {"name": "r²SCAN with spin–orbit coupling", "program": "dft", "known_error": "In our tests on 11 semiconductors with no atom heavier than tellurium, r²SCAN's split-off energies were typically 5% under the measured ones (in Carrier and Wei, arXiv:cond-mat/0403409), while its gaps are usually too narrow, and its spin splittings have had only one test against measurement (Sakano et al., arXiv:1205.3005)."}, "notes": ["The bands, and so the gap, were made self-consistent with spin–orbit coupling, with no atom moved."], "caution": "The crystal's structure or ground state is in some doubt; see the notes after the results.", "structure": {"cell": {"a": 4.477, "b": 17, "c": 7.949}, "sites": [["Ba", "4a", 0, 0.0417, 0], ["Ba", "4a", 0, 0.2035, 0.3343], ["Cd", "4a", 0, 0.4054, 0.1454], ["P", "4a", 0, 0.1711, 0.7225], ["P", "4a", 0, 0.4424, 0.8035]], "relaxed_in": "r²SCAN+rVV10", "starting_structure": "a calculated one, made by putting other elements into a structure from the Materials Project or the Crystallography Open Database and relaxing it with the learned potential PET-OMat"}, "values": {"r²SCAN_gap_without_the_coupling_eV": 1.08, "r²SCAN_gap_with_the_coupling_eV": 1.08, "valence_top_at": "Γ", "conduction_bottom_at": "Γ", "valence_spin_splitting_meV": 0, "valence_spin_splitting_coefficient_α_eV_Å": 0.05, "conduction_spin_splitting_meV": 0, "conduction_spin_splitting_coefficient_α_eV_Å": "under 0.05"}, "ground_state": {"method": "r²SCAN+rVV10", "program": "dft", "energy_above_hull_meV_per_atom": 0, "magnetic_order": "none"}, "notes_on_the_results": {"notes": ["Without the coupling, the valence edge at Γ has three levels within 213 meV. With it, the second pair of levels there lies 176 meV lower than the first, and the third 222 meV lower. The closest fit to one threefold level has a split-off energy of 45 meV. That doesn't count as a value, since unrelated levels can fit so small an energy by chance.", "Without the coupling, the conduction edge isn't a threefold level that lies clear of the other bands, so it gets no split-off energy.", "Spins at the valence edge: the band's two branches lie within 1 meV of each other. Near Γ they part by 2αk, with a linear coefficient α of 0.05 eV Å along [1 0 0] and next to nothing across it. The spins keep mostly to one axis, along [0 1 0]. Their component along it makes up 95% of their squared length, with each direction of k weighted by its splitting squared. Rashba's pattern makes up 29% of the spins' squared length, with the same weights.", "Spins at the conduction edge: the band's two branches lie within 1 meV of each other. Near Γ they have no splitting that is linear in k, or one with a coefficient under 0.05 eV Å. The fit gives about 0.029, which is too small to be resolved here.", "The remaining notes are on the crystal's structure and ground state.", "At its size, the gap in r²SCAN+rVV10 is typically 20 to 40% too narrow, by our tests, and can be under half the real one."]}, "run_times": {"this_property": ["r²SCAN single point, 2 runs (10 atoms): 11 s (45 k-points) and 27 s (160 k-points) on 4 vCPUs (Intel Xeon).", "r²SCAN single point with band energies, 2 runs (10 atoms, 45 k-points): 13 s (bands at 9 k-points) and 34 s (bands at 62 k-points) on 4 vCPUs (Intel Xeon).", "r²SCAN+SOC single point with band energies (10 atoms, 45 k-points, with a search for the band edges over many further k-points): 72 s on 16 vCPUs (Intel Xeon).", "Together these used 25 vCPU-minutes."]}}